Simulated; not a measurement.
{"formula": "Ag2SnTe2Se", "space_group": "Cmc2_1", "property": "point defect", "of": {"defect": "Sr on Ag's site"}, "method": {"name": "r²SCAN+rVV10 supercell at one k-point, searched from several starting structures in PBEsol, corrected for its size, and set against HSE06's band edges", "program": "VASP 6.6.1, with our DFT code for the band edges and the permittivity, and pydefect 0.10.1 for the correction"}, "notes": ["Only the nearest neighbours are listed, so longer bonds may be left out.", "The remaining notes are on the crystal's structure and ground state.", "The ground state's two gaps alone don't show whether spin–orbit coupling has inverted the bands.", "r²SCAN+rVV10 puts Cu's and Ag's filled d levels too high, so such a compound's gap is typically 0.6 to 1.1 eV too narrow, and can close."], "caution": "Some of these results are doubtful; see the notes after them.", "values": {"stable_charges": null, "transition_levels": null, "formation_energy_with_fermi_level_at_valence_band_top_eV": null, "formation_energy_with_fermi_level_in_mid_gap_eV": null}, "structure": {"cell": {"a": 13.449, "b": 7.629, "c": 7.246}, "sites": [["Ag", "8b", 0.1559, 0.1683, 0], ["Sn", "4a", 0, 0.3402, 0.494], ["Te", "8b", 0.1681, 0.1746, 0.379], ["Se", "4a", 0, 0.3385, 0.8631]], "relaxed_in": "r²SCAN+rVV10", "starting_structure": "a calculated one from the Alexandria database"}, "ground_state": {"method": "r²SCAN+rVV10", "program": "our DFT code", "energy_above_hull_meV_per_atom": 58, "magnetic_order": "none"}, "notes_on_the_results": {"notes": ["Charges from +1 to −1 were calculated, in a supercell of 48 atoms whose images lie 10.5 Å apart. There, at one mean-value k-point, away from Γ, VASP relaxed ten defect structures with PBEsol, and then, with r²SCAN+rVV10, the best at each charge that the defect held. A relaxation stops, often at its first step in the second functional, once it is predicted to gain under 4 meV more in the first or 8 meV in the second, and that gain is counted. One that runs out of steps may have up to 50 meV left. The size correction (after Kumagai and Oba) uses a static permittivity of 12.0 to 14.3 by axis, from our DFT code's perturbation theory with r²SCAN. That functional gives this crystal a direct gap of only 0.20 eV, so the permittivity is a rough one, from a coarse k-mesh that avoids the points of high symmetry.", "The band edges are HSE06's, by our DFT code, 0.5 eV apart. Aligned by the mean electrostatic potential, HSE06's valence-band top lies 0.27 eV below r²SCAN+rVV10's, and its conduction-band bottom 0.11 eV above r²SCAN+rVV10's, whose gap is 0.15 eV with the supercell's settings. These values leave out spin–orbit coupling, which narrows the ground state's gap by 0.09 eV. Unless it is said below, a deep level stays put while those edges move, so its depth changes by that edge's shift.", "The defect's levels aren't settled, since at a charge of −1 the whole cell rearranged. Started from the same rearrangement, the perfect supercell gains nothing that matters in PBEsol, so the rearrangement is the defect's own, and reaches too far for this cell.", "The study goes on without counting those runs of the defect, so none of the numbers below is settled. That leaves no calculated state at a charge of −1, though one there may be stable. It may lie far lower, so any formation energy below may be far too high, and any charge beyond those that were calculated is a guess. As the Fermi level rises through the gap, the defect's charge goes from +1 to 0. (+1/0) isn't settled: at a charge of 0, not every starting structure settled in the search for a distortion that traps its electron. It isn't known whether the defect can turn negative.", "At a charge of +1, it has 1 Se at 2.99 Å, 4 Te at 3.15 to 3.63 Å and 1 Ag at 3.62 Å, where Ag had 1 Se at 2.66 Å and 3 Te at 2.75 to 2.79 Å, and lies 0.8 Å off the site, and one Te atom has moved 0.9 Å away from the defect's site.", "Formation energy, not settled: 1.15 eV with the Fermi level in mid-gap (0.88 eV at the valence-band top and 1.41 eV or less at the conduction-band bottom), under the conditions of growth that favour the defect most, with chemical potentials, counted from the elements at 0 K, of −4.47 eV for Sr and −0.12 eV for Ag, in equilibrium with elemental Te, solid Ag₂Te from the Materials Project, solid SnSe₂ from the Materials Project, solid AgSnTe₂ (structure by analogy) and solid SrSe from the Materials Project. These energies put the crystal 58 meV per atom above its competing phases of other formulas, so it is taken as level with them, which narrows the chemical potentials' range or fixes them.", "At a charge of −1 at least one starting structure didn't settle, or rearranged the whole cell, and is left out.", "These further numbers aren't settled. A state at a charge of −1 isn't counted, since the whole cell rearranged. If it is counted, then by r²SCAN+rVV10's own states, at +1, 0 and −1, (+1/−1) lies 0.11 eV below the conduction-band bottom, and (+1/0) lies 0.00 eV inside the conduction band."], "on_the_method": {"known_error": "Twenty donors' levels were 0.15 eV from measured ones on average, but the seven deeper than 0.1 eV were 0.4 off and the worst 1.4; formation energies were 0.5 eV off for Schottky and Frenkel pairs, nearly all in halides, and a like calculation of neutral oxygen vacancies was 0.8 eV off."}}, "run_times": {"this_property": ["Our DFT code, r²SCAN single point, 2 runs (12 atoms): 32 s (36 k-points) and 43 s (5×5×5 k-mesh) on 4 vCPUs (Intel Xeon).", "Our DFT code, r²SCAN single point with band energies, 2 runs (12 atoms, 72 k-points): 37 s (bands at 11 k-points) and 3.5 min (bands at 76 k-points) on 4 vCPUs.", "Our DFT code, HSE06 single point with band energies, 2 runs (12 atoms, 48 k-points): 4.6 min (bands at 2 k-points) and 5.1 min (bands at 4 k-points) on 16 vCPUs (AMD EPYC).", "Our DFT code, HSE06 single point (12 atoms, 48 k-points): 3.4 min on 16 vCPUs (AMD EPYC).", "Our DFT code, r²SCAN single point with band energies (12 atoms, 64 k-points, bands at 4 k-points): 21 s on 4 vCPUs (AMD EPYC).", "Our DFT code, r²SCAN DFPT permittivity and Born charges with their ground state (12 atoms, 3×3×3 k-mesh): 3.4 min on 16 vCPUs (AMD EPYC).", "Our DFT code, r²SCAN DFPT Γ-point phonons with their ground state (12 atoms, 3×3×3 k-mesh): 40 min on 16 vCPUs (AMD EPYC).", "pydefect, finite-size charge corrections, 10 runs: 2 to 3 s each on 4 vCPUs (AMD EPYC), summing to 21 s.", "Its runs, timed or not, include those on the perfect crystal, and any on an element, but not those behind its hull of competing phases."]}}